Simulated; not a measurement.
{"formula": "Bi3RuO7", "space_group": "C222_1", "property": "electric field gradients and quadrupole couplings", "method": {"name": "r²SCAN", "program": "dft", "known_error": "In our tests on 74 crystals, none a known magnet or with a U, 83 quadrupole couplings lay typically 10% from the measured ones, but small ones can be far off, and in four salts with nearly degenerate d orbitals Fe's Mössbauer splittings were mostly 1.6 to 3 times too large."}, "notes": ["The gradients are for atoms at rest. Vzz is the tensor's principal value of largest size. A coupling is the size of eQVzz/h, for the isotope's tabulated quadrupole moment Q (Stone, IAEA, INDC(NDS)-0833, 2021, and for Bi arXiv:2503.19488). A site's number counts its element's sites in the structure's order. The gradients are calculated with harder PAW data than usual, which can change the gradients at elements other than Bi by about a tenth.", "Spin–orbit coupling is left out, which can move the gradients at and beside Bi. In our tests it moved some heavy elements' by next to nothing, and Bi's in Bi₂Se₃ by over half.", "The gradients are those of the magnetic state, whose order, uneven filling of the orbitals or slight distortion can give a site a gradient or an asymmetry that the structure's symmetry forbids. Where it makes a site's atoms differ, the largest is given. An NQR line leaves out the hyperfine field of that order, which would split it.", "The remaining notes are on the crystal's structure and ground state.", "The ground state's band edges weren't searched for again with spin–orbit coupling, so its gap with that may be too wide. The ground state's two gaps alone don't show whether spin–orbit coupling has inverted the bands.", "The magnetic orders were compared without spin–orbit coupling, which is strong on Ru, and can change which is lowest.", "r²SCAN can choose the wrong magnetic order, or give one to a crystal that really has none."], "caution": "Some of these results are doubtful; see the notes after them.", "values": {"sites": {"Bi1": {"Vzz_1e21_V_per_m2": 9.24, "asymmetry": 0.62, "Vzz_axis": "along a", "isotope": "209Bi", "quadrupole_coupling_size_MHz": 94.3, "highest_NQR_line_MHz": 15.2}, "Bi2": {"Vzz_1e21_V_per_m2": -17.0, "asymmetry": 0.21, "Vzz_axis": "at 62° to its shortest bond (to O)", "isotope": "209Bi", "quadrupole_coupling_size_MHz": 174, "highest_NQR_line_MHz": 28.8}, "Ru": {"Vzz_1e21_V_per_m2": -1.4, "asymmetry": 0.7, "isotope": "101Ru", "quadrupole_coupling_size_MHz": 15.5, "highest_NQR_line_MHz": 4.32}, "O1": {"Vzz_1e21_V_per_m2": 1.28, "asymmetry": 0.38, "isotope": "17O", "quadrupole_coupling_size_MHz": 0.791, "highest_NQR_line_MHz": 0.231}, "O2": {"Vzz_1e21_V_per_m2": 7.09, "asymmetry": 0.29, "isotope": "17O", "quadrupole_coupling_size_MHz": 4.39, "highest_NQR_line_MHz": 1.3}, "O3": {"Vzz_1e21_V_per_m2": -0.75, "asymmetry": 0.55, "isotope": "17O", "quadrupole_coupling_size_MHz": 0.462, "highest_NQR_line_MHz": 0.132}, "O4": {"Vzz_1e21_V_per_m2": 6.51, "asymmetry": 0.84, "isotope": "17O", "quadrupole_coupling_size_MHz": 4.03, "highest_NQR_line_MHz": 1.09}, "O5": {"Vzz_1e21_V_per_m2": -4.28, "asymmetry": 0.85, "isotope": "17O", "quadrupole_coupling_size_MHz": 2.65, "highest_NQR_line_MHz": 0.719}}}, "structure": {"cell": {"a": 7.784, "b": 10.733, "c": 7.5}, "sites": [["Bi", "4a", 0.0439, 0, 0], ["Bi", "8c", 0.2353, 0.2629, 0.7584], ["Ru", "4a", 0.5012, 0, 0], ["O", "4b", 0, 0.1358, 0.25], ["O", "4b", 0, 0.5527, 0.25], ["O", "4b", 0, 0.8621, 0.25], ["O", "8c", 0.1684, 0.3715, 0.0389], ["O", "8c", 0.1983, 0.3816, 0.4671]], "relaxed_in": "r²SCAN", "starting_structure": "a calculated one from the Alexandria database"}, "ground_state": {"method": "r²SCAN", "program": "dft", "energy_above_hull_meV_per_atom": 13, "magnetic_order": "antiferromagnetic"}, "notes_on_the_results": {"notes": ["By Löwdin's projections, Bi1's p orbital along the axis of Vzz holds 0.51 electrons, and the two across it 0.54 each on average; Bi2's p orbital along the axis of Vzz holds 0.56 electrons, and the two across it 0.52 each on average. These counts move charge from anions to cations, so they compare only between sites with like neighbours, and to about 0.03 electron. So small an imbalance says little about the gradient.", "Where the asymmetry is near 1, Vzz's sign and axis say little.", "The remaining notes are on the crystal's structure and ground state.", "Without a U, the gap in r²SCAN of a compound with moments on an open d shell can be several times too narrow."]}, "run_times": {"this_property": ["r²SCAN single point with electric field gradients (44 atoms, 72 k-points, spin-polarised, 800 eV cutoff): 5.4 min on 16 vCPUs (Intel Xeon).", "r²SCAN single point (44 atoms, 72 k-points, spin-polarised): 1.9 min on 16 vCPUs (AMD EPYC).", "Together these used 1.9 vCPU-hours."]}}